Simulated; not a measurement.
{"formula": "NaAg2SbBr8", "space_group": "P2/m", "property": "relaxed structure and formation energy", "method": {"name": "r²SCAN+rVV10", "program": "dft", "known_error": "On compounds with a large volume per atom in our tests, it missed measured formation enthalpies by 0.06 eV per atom and volumes by 1.7% on average. Its competing phases and elements may have used any of our builds. Put on one zero, their energies agreed within 0.13 meV per atom in nine of ten, but about one magnetic run in fifty ended in another state."}, "notes": ["A learned potential took the relaxation's first steps, and DFT finished it. No distortion of lower symmetry was looked for, except any that an order of spins or orbitals brings, so the crystal may be unstable against one.", "The values with spin–orbit coupling rest on a further run, with no atom moved and the spins started along c. All the others leave it out.", "The hull is built from a list of measured and predicted phases of these elements, in the same method. Most of those were relaxed by a learned potential and then loosely by DFT, which in a few left the potential's cell as it was.", "In our tests the cohesive energies of 22 transition metals missed by 0.4 eV per atom on average, and a compound carries its elements' errors in proportion.", "The states at the Fermi level are averaged over about 0.1 eV.", "A label such as Br1 counts that element's sites, in the structure's order.", "The formation energy is relative to bcc Na, fcc Ag, rhombohedral Sb and solid Br₂.", "Our list of phases has no other structure of this formula, so none was compared.", "Without a U, r²SCAN+rVV10 can turn an insulating oxide or halide with moments into a metal.", "r²SCAN+rVV10 can give a metal moments that are too large, or that the real one lacks, and can choose the wrong order."], "caution": "Some of these results are doubtful; see the notes after them.", "values": {"formation_energy_eV_per_atom": -0.633, "energy_above_hull_meV_per_atom": 52, "cohesive_energy_eV_per_atom": 2.48, "band_gap_eV": 0.0, "states_at_fermi_level_per_eV_per_atom": 0.51, "unenhanced_sommerfeld_coefficient_mJ_per_K2_per_mol_of_atoms": 1.21, "density_g_per_cm3": 4.78, "volume_Å3_per_atom": 28.96, "magnetic_order": "ferromagnetic", "kind_of_order_is_decided_in_this_method": false, "net_moment_μB_per_formula_unit": 0.62, "formation_energy_with_spin_orbit_eV_per_atom": -0.63, "band_gap_with_spin_orbit_eV": 0.0, "states_at_fermi_level_with_spin_orbit_per_eV_per_atom": 0.51, "dimensions_of_bonding": 3, "is_polar": false, "nearest_neighbours_Å": {"Ag–Br": 2.67, "Sb–Br": 2.67, "Na–Br": 2.84}, "neighbours": {"Na": "6 Br (2 at 2.84 and 4 at 2.90 Å) [NaBr₆ octahedron, angles 83 to 97°]", "Ag": "6 Br (2 at 2.67, 2 at 2.77 and 2 at 2.89 Å) [AgBr₆ octahedron, angles 84 to 96°]", "Sb": "6 Br (4 at 2.67 and 2 at 2.75 Å) [SbBr₆ octahedron]", "Br1": "2 Ag at 2.67 Å and 1 Na at 2.84 Å", "Br2": "1 Sb at 2.75 Å and 2 Ag at 2.77 Å", "Br3": "1 Sb at 2.67 Å, 1 Ag at 2.89 Å and 1 Na at 2.90 Å"}, "shortest_distances_of_other_pairs_Å": {"Ag–Ag": 3.97}, "lowest_mixture_of_other_formulas": [{"formula": "NaSbBr6", "space_group": "P4_2/m", "share_of_atoms": 0.533, "formation_energy_eV_per_atom": -0.803, "structure_is_by_analogy": true}, {"formula": "Ag5Br6", "space_group": "C2/m", "share_of_atoms": 0.367, "formation_energy_eV_per_atom": -0.418, "structure_is_from": "Alexandria"}, {"formula": "SbBr3", "space_group": "Pnma", "share_of_atoms": 0.067, "formation_energy_eV_per_atom": -0.663, "structure_is_from": "the Materials Project"}, {"formula": "NaBr", "space_group": "Fm-3m", "share_of_atoms": 0.033, "formation_energy_eV_per_atom": -1.8, "structure_is_from": "the Materials Project"}], "energy_above_that_mixture_meV_per_atom": 52}, "structure": {"cell": {"a": 6.376, "b": 8.076, "c": 6.756, "beta": 92.45}, "sites": [["Na", "1a", 0, 0, 0], ["Ag", "2l", 0.5, 0.246, 0.5], ["Sb", "1b", 0, 0.5, 0], ["Br", "2m", 0.2634, 0, 0.3504], ["Br", "2n", 0.2607, 0.5, 0.3341], ["Br", "4o", 0.2395, 0.2695, 0.8383]], "relaxed_in": "r²SCAN+rVV10", "before_relaxation": {"source": "a calculated one from the Alexandria database", "space_group": "P2/m", "cell": {"a": 6.68, "b": 8.209, "c": 7.011, "beta": 95.4}, "sites": [["Na", "1a", 0, 0, 0], ["Ag", "2l", 0.5, 0.2456, 0.5], ["Sb", "1b", 0, 0.5, 0], ["Br", "2m", 0.2667, 0, 0.3617], ["Br", "2n", 0.2813, 0.5, 0.332], ["Br", "4o", 0.2199, 0.27, 0.8383]]}}, "notes_on_the_results": {"notes": ["Through its 6 Br, Na shares edges with 2 Sb, and corners with 8 Ag. Through its 6 Br, Ag shares edges with 2 Ag, and corners with 4 Na and 4 Sb. Through its 6 Br, Sb shares edges with 2 Na, and corners with 8 Ag.", "The magnetic order is undecided, since a rougher run with opposed spins, which are slight within the atomic spheres, ended near or below parallel spins and wasn't followed up."]}, "run_times": {"relaxation_and_ground_state": ["The learned potential PET-MAD, first guess at the structure, which DFT may not use (12 atoms): 9 s on 4 vCPUs (AMD EPYC).", "r²SCAN+rVV10 single point, 2 runs (12 atoms): 18 s (60 k-points, light settings) and 29 s (36 k-points, spin-polarised) on 4 vCPUs (Intel Xeon).", "r²SCAN+rVV10 single point, 11 runs: from 7 s (12 atoms, 72 k-points, spin-polarised, light settings) to 25 s (12 atoms, 240 k-points, spin-polarised) on 16 vCPUs (Intel Xeon), summing to 2.5 min.", "r²SCAN+rVV10 relaxation (12 atoms, 108 k-points, spin-polarised, 7 steps): 37 s on 16 vCPUs (Intel Xeon).", "r²SCAN+rVV10 single point with band energies (12 atoms, 240 k-points, bands at 220 k-points, spin-polarised): 52 s on 16 vCPUs (Intel Xeon).", "r²SCAN+rVV10 single point with density of states (12 atoms, 60 k-points, 480-point k-mesh for the density of states, spin-polarised): 27 s on 16 vCPUs (AMD EPYC).", "r²SCAN+rVV10+SOC single point with density of states (12 atoms, 60 k-points, 480-point k-mesh for the density of states): 80 s on 16 vCPUs (Intel Xeon).", "Together these used 97 vCPU-minutes."]}}